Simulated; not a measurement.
{"formula": "TmBi2O4Cl", "space_group": "P4/mmm", "property": "effective masses", "method": {"name": "r²SCAN without spin–orbit coupling or phonons, as the bare bands' conductivity masses, averaged over each edge's carriers at 300 K", "program": "Our DFT code and BoltzTraP2 26.3.1", "known_error": "Without spin–orbit coupling, masses in compounds of Tl, Pb, Bi, Po or At can be far off, and in our tests on two lead chalcogenides were about four times the measured ones or more."}, "notes": ["A carrier's mass is the harmonic mean over directions.", "The distance to the next band is the least at one k-point, among the states within 0.1 eV of the edge.", "Spin–orbit coupling on its heavy atoms can change the masses markedly.", "Real 4f levels, which are left out, can lie within the gap, and then take the place of a band edge.", "The remaining notes are on the crystal's structure and ground state.", "Tm is calculated as trivalent, with its 4f electrons held in the core, so their moment and levels are left out. Its PAW file is pslibrary's, regenerated with an added f projector that was set by agreement with VASP.", "The gap in r²SCAN is typically 20 to 30% too narrow, by our tests.", "With spin–orbit coupling a gap in r²SCAN is usually too narrow, so it needn't be nearer the real one than the gap without.", "The ground state's values with spin–orbit coupling are our DFT code's without it, plus the changes that VASP finds in r²SCAN, since our DFT code can't add it with our PAW files that hold 4f electrons in the core."], "caution": "The crystal's structure or ground state is in some doubt; see the notes after the results.", "values": {"electron_mass_mₑ": 0.29, "electron_masses_by_direction_mₑ": {"in the ab plane": 0.25, "along c": 0.43}, "electron_density_of_states_mass_mₑ": 0.29, "effective_density_of_conduction_states_at_300_K_per_cm3": 3.9e+18, "conduction_bottom_at": "Γ", "distance_to_the_next_conduction_band_eV": 2.3, "hole_mass_mₑ": 1.0, "hole_masses_by_direction_mₑ": {"in the ab plane": 0.95, "along c": 1.2}, "hole_density_of_states_mass_mₑ": 1.9, "effective_density_of_valence_states_at_300_K_per_cm3": 6.8e+19, "valence_top_at": "R", "distance_to_the_next_valence_band_eV": 0.69}, "structure": {"cell": {"a": 3.83, "c": 8.946}, "sites": [["Tm", "1a", 0, 0, 0], ["Bi", "2h", 0.5, 0.5, 0.2756], ["O", "4i", 0, 0.5, 0.1502], ["Cl", "1b", 0, 0, 0.5]], "relaxed_in": "r²SCAN", "starting_structure": "a measured one from the Crystallography Open Database"}, "ground_state": {"method": "r²SCAN", "program": "our DFT code", "energy_above_hull_meV_per_atom": 0, "magnetic_order_without_4f_moments": "none"}, "notes_on_the_results": {"notes": ["The remaining notes are on the crystal's structure and ground state.", "The ground state's band edges weren't searched for again with spin–orbit coupling, so its gap with that may be too wide."]}, "run_times": {"this_property": ["Our DFT code, r²SCAN single point with band energies, 2 runs (8 atoms, 72 k-points): 9 s (bands at 50 k-points) and 9 s (bands at 54 k-points) on 4 vCPUs (AMD EPYC).", "Our DFT code, r²SCAN single point with band energies, 4 runs (8 atoms, 72 k-points): from 5 s to 8 s (both of those: bands at 320 k-points) on 16 vCPUs (AMD EPYC), summing to 28 s.", "BoltzTraP2, band interpolation and Boltzmann transport (8 atoms, 3 bands, 528 irreducible k-points): 24 s on 4 vCPUs (Intel Xeon).", "Together these used 10 vCPU-minutes."]}}